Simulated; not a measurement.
{"formula": "Hf7ZrO16", "space_group": "I-4m2", "property": "core-level binding energy in X-ray photoemission", "of": {"line": "Hf 4f7/2"}, "method": {"name": "HSE06 without the valence electrons' spin–orbit coupling, with a core electron taken out of one atom in a supercell of 96 atoms, and the valence electrons relaxed (ΔSCF)", "program": "dft", "known_error": "In our tests without moments, this calculation in HSE06 put 15 measured lines of elements past Ti too low by 0.4 to 2.8 eV, so only differences between one element's crystals should be set against measurements."}, "notes": ["The hole leaves the supercell charged. The DFT code adds 0.42 eV for its periodic images, with the electrons' permittivity of 4.4 to 4.9 that it gives in r²SCAN.", "Counted from the valence band's top, an energy tells as much of that top as of the atom's charge, and a spectrum that is counted from the Fermi level would lie higher.", "The sites of Hf are numbered as the structure lists them, and a value without a site is the mean over its atoms.", "The energies are the calculation's own, with no measured line to set their scale. In the supercell, the DFT code's search for a lower state of the electrons was off. Satellites, vibrations and surfaces are left out.", "The remaining notes are on the crystal's structure and ground state.", "The gap in r²SCAN is typically 20 to 30% too narrow, by our tests."], "structure": {"cell": {"a": 7.16, "c": 10.412}, "sites": [["Hf", "2a", 0, 0, 0], ["Hf", "4f", 0, 0.5, 0.0005], ["Hf", "8h", 0.2501, 0.7501, 0.25], ["Zr", "2b", 0, 0, 0.5], ["O", "8i", 0.2484, 0, 0.152], ["O", "8i", 0.2504, 0, 0.9021], ["O", "8i", 0.2503, 0, 0.6521], ["O", "8i", 0.2515, 0, 0.4013]], "relaxed_in": "r²SCAN", "starting_structure": "an ordered model of a disordered alloy, made by putting other elements into a structure from the Materials Project or the Crystallography Open Database and relaxing it with the learned potential PET-OMat"}, "values": {"binding_energy_from_the_valence_band_top_eV": 13.51, "binding_energy_from_the_valence_band_top_by_site_eV": {"Hf1": 13.5, "Hf2": 13.5, "Hf3": 13.52}, "counted_from": "the valence band's top"}, "ground_state": {"method": "r²SCAN", "program": "dft", "energy_above_hull_meV_per_atom": 45, "magnetic_order": "none"}, "notes_on_the_results": {"notes": ["The same calculation in plain r²SCAN gives a mean of 14.76 eV. Part of that difference is the core's own, and alike in all of the element's crystals."]}, "run_times": {"this_property": ["HSE06 single point (24 atoms, 16 k-points): 30 s on 16 vCPUs (AMD EPYC).", "r²SCAN DFPT permittivity and Born charges with their ground state (24 atoms, 75 k-points, further k-points of its own for the field's response): 19 s on 16 vCPUs (AMD EPYC).", "pydefect, image-charge correction: 1 s on 4 vCPUs (Intel Xeon).", "HSE06 ΔSCF core-level binding energy from a ground state and a spin-polarised core-hole run, 3 runs (96 atoms, 4 k-points): 24 to 73 min each on 32 vCPUs (AMD EPYC), summing to 2.1 h.", "r²SCAN single point (24 atoms, 16 k-points): 13 s on 4 vCPUs (AMD EPYC).", "r²SCAN ΔSCF core-level binding energy from a ground state and a spin-polarised core-hole run, 3 runs (96 atoms, 4 k-points): 98 s to 2.3 min each on 16 vCPUs (AMD EPYC), summing to 5.6 min.", "Together these used 68 vCPU-hours."]}}